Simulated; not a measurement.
{"material": "amorphous SiO₂/largely crystalline HfO₂ with an oxide layer of 75% Ti and 25% Dy", "family": "dipole layers between amorphous silica and largely crystalline hafnia", "design": {"dopant": "Dy", "codopant": "Ti", "share": 75}, "added_cations_1e14_per_cm2": {"Dy": 1.81, "Ti": 5.44}, "method": "Learned potentials made this structure. NEP89 quenched the two films, and PET-MAD relaxed them, and then, with every mass set to 25 u, melted the middle of the stack at 5000 K, held it at 3200 K for 4.5 ps, cooled it to 1400 K in 9 ps and then to 100 K, and relaxed it. r²SCAN in our DFT code at 500 eV (PAW, Γ point, dipole correction) then relaxed it for up to 12 steps, towards 0.12 eV/Å. Atoms tagged 0 stayed where the potentials put them, and those tagged 2 moved as one body. The undoped stacks' and crystalline oxides' values were calculated beforehand in our DFT code, with the same PAW files. A threshold shift is the vacuum step of a blank, which is the same stack with a layer of HfO₂, less this stack's. The learned potential is poor for open 4f shells, so it melted Y in place of Dy, and only the DFT relaxation tells the two apart. There Dy is trivalent, with its 4f electrons held in the core, so their levels are left out of the gap.", "check_against_measurements": "This method missed its check: for six elements, differences between mean shifts were 0.32 V off, where 0.25 was allowed and predicting no change gives 0.44. That supports a large change's direction, and not its size. The other quantities are unchecked. Measured with Dy alone, in other stacks: about −0.25 V from a 1 nm cap, of which an unknown share reached the interface (Van Elshocht et al., Journal of Vacuum Science and Technology B 27, 209, 2009). Measured with Ti alone, in other stacks: about +0.25 V for 1 nm of its oxide (Maeng et al., Applied Physics Letters 96, 082905, 2010).", "limits": "There is no silicon channel, gate metal or fixed charge, and the layer was put at the interface by hand. The potentials have no explicit long-range electrostatics. PET-MAD's energies favour large dipoles more than r²SCAN's do, so it probably exaggerates differences between layers. The slab's free faces can set its gap. The melt's height is fixed by an assumed volume for each oxide, which the added thickness mostly repeats.", "note": "This is one small glass. Its step scatters from glass to glass by 0.6 to 1.2 V, depending on the layer, so only the mean of many is a prediction. A state's shares are as our DFT code divides it among the atoms, and another division would give other shares.", "caution": "Some of these results are doubtful; see the notes after them.", "zero_of_the_shifts": "The blank only adds HfO₂ to HfO₂, which should shift nothing, yet its vacuum step lies 0.26 ± 0.05 V from that of the stack with no layer, for an unknown cause. So the zero of these shifts is unsure by about that much, and those from the blank were mostly more negative than the measured ones. This layer's mean shift is negative from the blank and positive from the stack with no layer, so the calculation doesn't show which way it moves a threshold.", "threshold_shift_of_all_cells_V": {"mean": -0.011, "standard_error": 0.064, "cells": 127, "mean_from_the_stack_with_no_layer": 0.257}, "r2SCAN": {"vacuum_step_hafnia_less_silica_eV": -1.357, "slab_gap_eV": 3.053, "highest_filled_state_shares": {"O": 0.95, "Si": 0.0, "Hf": 0.01, "Ti": 0.02, "Dy": 0.01}, "lowest_empty_state_shares": {"O": 0.2, "Si": 0.0, "Hf": 0.04, "Ti": 0.76, "Dy": 0.0}, "threshold_shift_V": -0.473, "largest_force_left_eV_per_angstrom": 0.109, "dopants": {"Dy": {"effective_coordination_number": 4.61, "oxygen_bond_angstrom": 2.255, "share_of_its_oxygens_on_Si": 0.0, "share_of_its_oxygens_on_Hf": 0.7}, "Ti": {"effective_coordination_number": 4.65, "oxygen_bond_angstrom": 1.904, "share_of_its_oxygens_on_Si": 0.04, "share_of_its_oxygens_on_Hf": 0.76}}, "Si_O_Si_bridges": 47, "oxygens_on_one_Si": 2, "O_O_bonds": 0}, "structure_from_the_learned_potentials": {"cell_angstrom": [10.5, 10.5, 29.0], "elements": "O O Si O O Si O O O O Si Si O Si O O Si Si Si O Si O O O Si Si O O O O Si Si O O O O Si O O O O O Si O Si Si O Si O O O O Si O O O O O O O O Si O Si Si Si O O Si O O O O O Hf O O O O O O Hf Hf Hf Hf O Hf Hf O O O O O O O Hf O Hf O O O O O O Hf O Hf Hf O O Hf O Hf O O O O O Hf Hf Hf O O Hf O O O Hf O O O Hf Hf O O Hf O O O O Hf Hf O O O Ti O O O O O Dy O O Ti O O O Ti Ti O Dy Ti O Ti O O", "tags": "10011100110111100111001010010100011010000001010000110001011001111111010121122121211112211111222221211221122211222122111111112222111221221211222211111111111111111111111", "positions_angstrom": [[10.178, 5.366, 10.248], [4.109, 6.675, 7.374], [1.584, 4.051, 7.897], [9.14, 9.589, 12.139], [7.529, 5.96, 10.655], [0.85, 4.334, 10.788], [2.352, 7.379, 5.621], [8.678, 5.124, 7.514], [3.665, 2.23, 9.939], [8.571, 3.293, 9.535], [1.629, 8.667, 6.341], [8.972, 5.667, 11.299], [1.188, 8.633, 12.531], [1.613, 8.974, 9.491], [3.83, 9.501, 12.465], [1.655, 8.47, 7.967], [7.398, 9.168, 8.43], [2.732, 8.339, 12.05], [7.947, 10.383, 11.37], [9.929, 4.429, 14.548], [3.836, 0.393, 6.199], [2.869, 3.189, 7.429], [3.206, 6.912, 12.707], [0.127, 3.354, 7.733], [4.119, 5.545, 12.341], [7.943, 5.652, 6.15], [7.91, 9.407, 5.33], [0.153, 8.719, 10.175], [6.96, 10.434, 7.51], [2.677, 8.164, 10.432], [5.672, 6.67, 7.794], [6.789, 10.482, 5.889], [5.194, 10.15, 5.649], [2.101, 0.042, 9.544], [4.696, 10.382, 10.182], [5.534, 3.272, 6.555], [10.24, 8.456, 11.752], [0.074, 8.82, 5.853], [6.182, 8.06, 8.489], [6.534, 6.389, 6.462], [7.602, 4.289, 5.278], [2.514, 9.981, 5.947], [3.943, 3.288, 6.2], [6.5, 10.16, 12.104], [9.007, 8.393, 6.056], [4.946, 0.007, 11.784], [3.984, 0.674, 7.804], [2.973, 6.073, 6.368], [8.116, 2.613, 7.181], [3.692, 1.853, 5.445], [0.17, 2.838, 11.002], [1.843, 4.298, 9.512], [9.042, 3.619, 8.028], [3.614, 4.779, 5.545], [7.008, 1.477, 5.245], [5.014, 6.09, 11.114], [8.846, 6.849, 5.503], [1.249, 4.885, 12.263], [3.796, 2.659, 16.621], [8.65, 8.45, 7.654], [5.913, 5.393, 8.762], [3.576, 0.721, 9.343], [8.334, 1.474, 11.415], [9.037, 2.88, 11.035], [4.481, 2.872, 11.19], [6.13, 5.215, 10.334], [9.488, 7.023, 12.057], [5.87, 3.64, 10.734], [7.038, 2.917, 6.015], [7.808, 9.756, 9.875], [1.665, 5.462, 7.119], [4.303, 5.707, 16.479], [0.448, 6.0, 23.749], [9.27, 6.102, 19.79], [2.383, 4.328, 19.706], [8.088, 7.742, 21.74], [5.368, 0.746, 21.935], [8.989, 8.301, 17.895], [8.133, 2.49, 23.695], [1.396, 4.596, 17.732], [0.443, 2.501, 23.754], [5.194, 6.046, 18.418], [2.554, 0.766, 19.649], [4.414, 6.978, 14.935], [2.499, 7.685, 19.624], [0.441, 9.503, 23.755], [6.841, 4.241, 23.322], [5.097, 2.598, 18.306], [9.236, 9.497, 20.118], [4.803, 5.38, 13.757], [3.039, 8.501, 15.176], [7.912, 10.019, 15.683], [8.088, 4.239, 21.737], [8.133, 9.487, 23.701], [5.368, 4.246, 21.932], [1.59, 7.752, 23.326], [0.118, 0.748, 21.938], [0.047, 9.606, 18.187], [2.838, 7.758, 21.739], [1.008, 7.457, 17.798], [3.848, 4.317, 18.37], [8.088, 0.738, 21.742], [5.368, 7.749, 21.934], [3.966, 6.092, 20.099], [5.201, 9.429, 18.507], [0.116, 7.751, 21.939], [4.252, 2.497, 22.221], [6.839, 7.742, 23.325], [1.991, 5.955, 15.306], [1.348, 6.018, 19.874], [1.588, 0.751, 23.329], [8.138, 5.986, 23.695], [9.504, 2.496, 22.224], [8.701, 4.182, 12.003], [5.692, 2.494, 23.749], [2.884, 9.503, 23.7], [3.97, 9.517, 20.132], [9.269, 3.963, 18.272], [7.762, 4.214, 19.618], [7.899, 7.815, 19.551], [8.976, 3.778, 16.168], [6.345, 4.264, 18.038], [3.835, 0.473, 18.065], [7.847, 0.753, 19.661], [2.839, 4.249, 21.736], [2.889, 6.001, 23.69], [2.886, 2.504, 23.698], [9.506, 5.995, 22.223], [1.35, 2.619, 19.784], [6.677, 9.517, 19.871], [6.402, 7.76, 18.005], [9.502, 9.498, 22.227], [6.837, 0.741, 23.326], [3.964, 2.367, 20.007], [5.695, 5.995, 23.746], [4.256, 5.998, 22.218], [6.739, 6.016, 19.825], [0.118, 4.246, 21.938], [3.884, 7.826, 18.168], [1.447, 9.432, 19.669], [1.593, 4.249, 23.324], [4.251, 9.498, 22.225], [5.691, 9.494, 23.753], [2.839, 0.755, 21.743], [5.098, 0.303, 15.562], [2.889, 4.351, 16.475], [6.39, 0.736, 17.933], [9.204, 2.387, 20.124], [10.37, 2.516, 16.61], [4.721, 1.589, 12.187], [7.456, 2.539, 15.844], [3.0, 0.532, 16.03], [6.673, 2.473, 19.777], [1.244, 0.924, 18.114], [1.327, 7.898, 15.81], [9.249, 5.875, 16.797], [3.606, 4.052, 11.879], [9.232, 0.743, 18.187], [1.122, 4.755, 14.143], [10.404, 5.895, 18.212], [2.084, 3.472, 14.954], [8.232, 7.883, 15.827], [6.781, 0.792, 16.008], [1.076, 9.663, 16.422], [10.399, 2.256, 18.429], [6.214, 7.519, 15.117], [10.318, 7.752, 14.968]]}, "structure_after_r2SCAN": {"cell_angstrom": [10.5, 10.5, 29.0], "elements": "O O Si O O Si O O O O Si Si O Si O O Si Si Si O Si O O O Si Si O O O O Si Si O O O O Si O O O O O Si O Si Si O Si O O O O Si O O O O O O O O Si O Si Si Si O O Si O O O O O Hf O O O O O O Hf Hf Hf Hf O Hf Hf O O O O O O O Hf O Hf O O O O O O Hf O Hf Hf O O Hf O Hf O O O O O Hf Hf Hf O O Hf O O O Hf O O O Hf Hf O O Hf O O O O Hf Hf O O O Ti O O O O O Dy O O Ti O O O Ti Ti O Dy Ti O Ti O O", "tags": "10011100110111100111001010010100011010000001010000110001011001111111010121122121211112211111222221211221122211222122111111112222111221221211222211111111111111111111111", "positions_angstrom": [[10.251, 5.318, 10.25], [4.109, 6.675, 7.374], [1.584, 4.051, 7.897], [9.206, 9.529, 12.138], [7.624, 5.902, 10.6], [0.915, 4.281, 10.792], [2.352, 7.379, 5.621], [8.678, 5.124, 7.514], [3.733, 2.2, 9.955], [8.603, 3.263, 9.535], [1.629, 8.667, 6.341], [9.043, 5.615, 11.29], [1.266, 8.558, 12.529], [1.672, 8.94, 9.502], [3.902, 9.454, 12.436], [1.655, 8.47, 7.967], [7.398, 9.168, 8.43], [2.81, 8.282, 12.037], [8.017, 10.328, 11.369], [9.982, 4.381, 14.576], [3.836, 0.393, 6.199], [2.869, 3.189, 7.429], [3.297, 6.867, 12.713], [0.127, 3.354, 7.733], [4.23, 5.5, 12.38], [7.943, 5.652, 6.15], [7.91, 9.407, 5.33], [0.219, 8.674, 10.188], [6.96, 10.434, 7.51], [2.741, 8.102, 10.42], [5.672, 6.67, 7.794], [6.789, 10.482, 5.889], [5.194, 10.15, 5.649], [2.17, 0.002, 9.589], [4.78, 10.354, 10.162], [5.534, 3.272, 6.555], [10.312, 8.399, 11.756], [0.074, 8.82, 5.853], [6.182, 8.06, 8.489], [6.534, 6.389, 6.462], [7.602, 4.289, 5.278], [2.514, 9.981, 5.947], [3.943, 3.288, 6.2], [6.574, 10.09, 12.104], [9.007, 8.393, 6.056], [5.028, -0.041, 11.768], [3.984, 0.674, 7.804], [2.973, 6.073, 6.368], [8.116, 2.613, 7.181], [3.692, 1.853, 5.445], [0.222, 2.789, 10.977], [1.893, 4.268, 9.506], [9.042, 3.619, 8.028], [3.614, 4.779, 5.545], [7.008, 1.477, 5.245], [5.146, 6.061, 11.18], [8.846, 6.849, 5.503], [1.334, 4.808, 12.266], [3.792, 2.627, 16.671], [8.65, 8.45, 7.654], [5.913, 5.393, 8.762], [3.634, 0.694, 9.358], [8.41, 1.415, 11.404], [9.091, 2.833, 11.024], [4.582, 2.833, 11.188], [6.202, 5.185, 10.32], [9.564, 6.965, 12.056], [5.958, 3.602, 10.706], [7.038, 2.917, 6.015], [7.853, 9.727, 9.869], [1.665, 5.462, 7.119], [4.317, 5.67, 16.507], [0.42, 5.971, 23.778], [9.247, 6.068, 19.815], [2.372, 4.32, 19.736], [8.06, 7.712, 21.769], [5.339, 0.716, 21.964], [8.988, 8.244, 17.941], [8.104, 2.46, 23.723], [1.409, 4.615, 17.752], [0.414, 2.471, 23.783], [5.189, 6.011, 18.46], [2.543, 0.734, 19.68], [4.407, 6.95, 14.961], [2.487, 7.655, 19.653], [0.412, 9.473, 23.784], [6.812, 4.211, 23.35], [5.096, 2.567, 18.35], [9.215, 9.468, 20.142], [4.862, 5.336, 13.82], [3.035, 8.474, 15.189], [7.92, 9.972, 15.75], [8.06, 4.209, 21.765], [8.104, 9.457, 23.729], [5.339, 4.216, 21.96], [1.562, 7.722, 23.355], [0.089, 0.719, 21.967], [0.038, 9.575, 18.225], [2.81, 7.728, 21.768], [1.009, 7.431, 17.824], [3.852, 4.286, 18.41], [8.06, 0.708, 21.771], [5.339, 7.72, 21.962], [3.939, 6.058, 20.127], [5.187, 9.395, 18.528], [0.087, 7.721, 21.968], [4.224, 2.467, 22.25], [6.81, 7.712, 23.354], [2.002, 5.934, 15.318], [1.323, 5.998, 19.918], [1.56, 0.721, 23.358], [8.109, 5.956, 23.724], [9.475, 2.466, 22.252], [8.762, 4.135, 11.997], [5.663, 2.465, 23.778], [2.855, 9.473, 23.728], [3.956, 9.484, 20.154], [9.274, 3.94, 18.301], [7.755, 4.183, 19.643], [7.877, 7.786, 19.587], [8.999, 3.752, 16.189], [6.346, 4.23, 18.068], [3.811, 0.421, 18.09], [7.831, 0.72, 19.686], [2.811, 4.219, 21.764], [2.86, 5.971, 23.719], [2.858, 2.474, 23.726], [9.477, 5.965, 22.252], [1.339, 2.613, 19.798], [6.657, 9.489, 19.891], [6.406, 7.718, 18.036], [9.473, 9.468, 22.255], [6.809, 0.711, 23.355], [3.951, 2.327, 20.032], [5.667, 5.965, 23.774], [4.227, 5.968, 22.246], [6.718, 5.98, 19.868], [0.089, 4.216, 21.966], [3.876, 7.789, 18.195], [1.435, 9.398, 19.698], [1.565, 4.219, 23.353], [4.223, 9.469, 22.253], [5.662, 9.464, 23.781], [2.81, 0.725, 21.771], [5.098, 0.285, 15.608], [2.902, 4.33, 16.518], [6.378, 0.711, 17.958], [9.188, 2.358, 20.148], [10.393, 2.503, 16.65], [4.836, 1.542, 12.171], [7.493, 2.492, 15.867], [2.993, 0.529, 16.067], [6.659, 2.441, 19.811], [1.225, 0.888, 18.16], [1.327, 7.885, 15.833], [9.252, 5.844, 16.802], [3.728, 4.01, 11.906], [9.22, 0.71, 18.216], [1.172, 4.714, 14.159], [10.39, 5.889, 18.238], [2.123, 3.442, 14.991], [8.211, 7.84, 15.883], [6.789, 0.76, 16.037], [1.106, 9.63, 16.484], [10.389, 2.226, 18.473], [6.183, 7.531, 15.164], [10.307, 7.776, 14.999]]}, "notes_on_the_results": {"known_limit": "Where our DFT code holds a lanthanide's 4f shell in the core, it uses pslibrary's PAW files with an added f projector. That projector was set by agreement with VASP, so a repeat in VASP isn't wholly independent. "}, "run_times": ["melt and quench of 2 cells with the learned potential PET-MAD, 64 runs (167 atoms): 2,048 to 5,146 s each on 4 vCPUs (AMD EPYC, Intel Xeon).", "r²SCAN relaxation in our DFT code, 127 runs (167 atoms): 100 to 1,174 s each on 16 vCPUs (AMD EPYC, Intel Xeon).", "HSE06 single point in our DFT code, 4 runs (167 atoms): 507 to 1,115 s each on 16 vCPUs (AMD EPYC, Intel Xeon)."]}